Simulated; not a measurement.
{"formula": "Pt2CuZn3", "space_group": "P-3m1", "property": "relaxed structure and formation energy", "method": {"name": "r²SCAN", "program": "our DFT code", "known_error": "On alloys and other crystals with few anions or none in our tests, it missed measured formation enthalpies by 0.05 eV per atom and volumes by 1.5% on average. Its competing phases and elements may have used any of our builds. Put on one zero, their energies agreed within 0.13 meV per atom in nine of ten, but about one magnetic run in fifty ended in another state."}, "notes": ["A learned potential took the relaxation's first steps, and DFT finished it. No distortion of lower symmetry was looked for, except any that an order of spins or orbitals brings, so the crystal may be unstable against one.", "The values with spin–orbit coupling rest on a further run, with no atom moved. All the others leave it out. In our tests on six compounds, our DFT code and VASP differed by 0.01 eV per atom on average in the coupling's effect on the formation energy.", "The hull is built from a list of measured and predicted phases of these elements, in the same method. Most of those were relaxed by a learned potential and then loosely by DFT, which in a few left the potential's cell as it was.", "In our tests the cohesive energies of 22 transition metals missed by 0.4 eV per atom on average, and a compound carries its elements' errors in proportion.", "The states at the Fermi level are averaged over about 0.1 eV.", "A label such as Pt1 counts that element's sites, in the structure's order.", "The formation energy is relative to fcc Pt, fcc Cu and hcp Zn.", "Our list of phases has no other structure of this formula, so none was compared."], "caution": "Some of these results are doubtful; see the notes after them.", "values": {"formation_energy_eV_per_atom": -0.448, "energy_above_hull_meV_per_atom": 30, "cohesive_energy_eV_per_atom": 3.73, "band_gap_eV": 0.0, "states_at_fermi_level_per_eV_per_atom": 0.31, "unenhanced_sommerfeld_coefficient_mJ_per_K2_per_mol_of_atoms": 0.72, "density_g_per_cm3": 13.13, "volume_Å3_per_atom": 13.7, "magnetic_order": "none", "formation_energy_with_spin_orbit_eV_per_atom": -0.423, "band_gap_with_spin_orbit_eV": 0.0, "states_at_fermi_level_with_spin_orbit_per_eV_per_atom": 0.31, "dimensions_of_bonding": 3, "is_polar": false, "nearest_neighbours_Å": {"Cu–Zn": 2.58, "Pt–Zn": 2.58}, "neighbours": {"Pt1": "8 Zn (6 at 2.62 and 2 at 2.65 Å) and 6 Pt at 3.05 Å", "Pt2": "8 Zn (2 at 2.58 and 6 at 2.60 Å) and 6 Cu at 3.02 Å", "Pt3": "8 Zn at 2.58 to 2.69 Å, 3 Cu at 2.98 Å and 3 Pt at 3.05 Å", "Cu": "8 Zn (1 at 2.58, 4 at 2.60 and 3 at 2.62 Å) and 6 Pt (3 at 2.98 and 3 at 3.02 Å)", "Zn1": "5 Pt (1 at 2.58, 3 at 2.60 and 1 at 2.65 Å), 3 Cu at 2.60 Å and 6 Zn (3 at 3.01 and 3 at 3.02 Å)", "Zn2": "4 Pt (1 at 2.58 and 3 at 2.60 Å), 4 Cu (1 at 2.60 and 3 at 2.62 Å) and 6 Zn (3 at 2.99 and 3 at 3.01 Å)", "Zn3": "1 Cu at 2.58 Å, 7 Pt (6 at 2.62 and 1 at 2.69 Å) and 6 Zn (3 at 3.02 and 3 at 3.04 Å)"}, "lowest_mixture_of_other_formulas": [{"formula": "PtCuZn2", "space_group": "I4/mmm", "share_of_atoms": 0.667, "formation_energy_eV_per_atom": -0.401, "structure_is_from": "Alexandria"}, {"formula": "PtZn", "space_group": "P4/mmm", "share_of_atoms": 0.333, "formation_energy_eV_per_atom": -0.632, "structure_is_from": "the Materials Project"}], "energy_above_that_mixture_meV_per_atom": 30}, "structure": {"cell": {"a": 4.262, "c": 10.454}, "sites": [["Pt", "1a", 0, 0, 0], ["Pt", "1b", 0, 0, 0.5], ["Pt", "2d", "1/3", "2/3", 0.172], ["Cu", "2d", "1/3", "2/3", 0.6679], ["Zn", "2c", 0, 0, 0.2532], ["Zn", "2d", "1/3", "2/3", 0.4189], ["Zn", "2d", "1/3", "2/3", 0.9146]], "relaxed_in": "r²SCAN", "before_relaxation": {"source": "a calculated one from the Alexandria database", "space_group": "P-3m1", "cell": {"a": 4.309, "c": 10.633}, "sites": [["Pt", "1a", 0, 0, 0], ["Pt", "1b", 0, 0, 0.5], ["Pt", "2d", "1/3", "2/3", 0.1719], ["Cu", "2d", "1/3", "2/3", 0.668], ["Zn", "2c", 0, 0, 0.253], ["Zn", "2d", "1/3", "2/3", 0.4187], ["Zn", "2d", "1/3", "2/3", 0.9148]]}}, "notes_on_the_results": {"notes": ["In a separate calculation of its elastic constants at 0 K, a strain lowered the structure's energy, so it came out mechanically unstable. These values are for it undistorted.", "No lower state came from starting with parallel spins."]}, "run_times": {"relaxation_and_ground_state": ["The learned potential PET-MAD, first guess at the structure, which DFT may not use (12 atoms): 13 s on 4 vCPUs (AMD EPYC).", "Our DFT code, r²SCAN single point, 5 runs (12 atoms): from 9 s (81 k-points, spin-polarised) to 24 s (243 k-points, spin-polarised, light settings) on 4 vCPUs (AMD EPYC), summing to 72 s.", "Our DFT code, r²SCAN relaxation (12 atoms, 243 k-points, 4 steps): 8 s on 16 vCPUs (AMD EPYC).", "Our DFT code, r²SCAN single point with band energies (12 atoms, 243 k-points, bands at 192 k-points): 12 s on 16 vCPUs (AMD EPYC).", "Our DFT code, r²SCAN single point with density of states (12 atoms, 144 k-points, 1,152-point k-mesh for the density of states): 12 s on 16 vCPUs (AMD EPYC).", "Our DFT code, r²SCAN+SOC single point with density of states (12 atoms, 144 k-points, 1,152-point k-mesh for the density of states): 28 s on 16 vCPUs (AMD EPYC).", "Together these used 22 vCPU-minutes."]}}